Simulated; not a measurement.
{"formula": "La2Ru2In3", "space_group": "P-1", "property": "electric field gradients and quadrupole couplings", "method": {"name": "r²SCAN", "program": "dft", "known_error": "In our tests on 74 crystals, 83 quadrupole couplings of various elements lay typically 10% from the measured ones, and within 25% four times in five, though small ones can be far off."}, "notes": ["The gradients are for atoms at rest. Vzz is the tensor's principal value of largest size. A coupling is the size of eQVzz/h, for the isotope's tabulated quadrupole moment Q (Stone, IAEA, INDC(NDS)-0833, 2021). A site's number counts its element's sites in the structure's order.", "Spin–orbit coupling is left out, which can move the gradients at and beside In. In our tests it moved some heavy elements' by next to nothing, and Bi's in Bi₂Se₃ by over half."], "caution": "Some of these results are doubtful; see the notes after them.", "structure": {"cell": {"a": 4.417, "b": 5.314, "c": 7.749, "alpha": 70.63, "beta": 77.83, "gamma": 75.1}, "sites": [["La", "2i", 0.4031, 0.5352, 0.7745], ["Ru", "2i", 0.4127, 0.0696, 0.203], ["In", "1a", 0, 0, 0], ["In", "2i", 0.1052, 0.1827, 0.5657]], "relaxed_in": "r²SCAN", "starting_structure": "a calculated one from the Alexandria database"}, "values": {"sites": {"La": {"Vzz_1e21_V_per_m2": 16.7, "asymmetry": 0.22, "isotope": "139La", "quadrupole_coupling_size_MHz": 83.1, "highest_NQR_line_MHz": 17.7}, "Ru": {"Vzz_1e21_V_per_m2": 15.3, "asymmetry": 0.19, "isotope": "101Ru", "quadrupole_coupling_size_MHz": 170, "highest_NQR_line_MHz": 50.7}, "In1": {"Vzz_1e21_V_per_m2": 23.2, "asymmetry": 0.7, "Vzz_axis": "at 87° to its shortest bond (to Ru)", "isotope": "115In", "quadrupole_coupling_size_MHz": 432, "highest_NQR_line_MHz": 69.1}, "In2": {"Vzz_1e21_V_per_m2": 5.18, "asymmetry": 0.63, "Vzz_axis": "at 65° to its shortest bond (to Ru)", "isotope": "115In", "quadrupole_coupling_size_MHz": 96.8, "highest_NQR_line_MHz": 15.6}}}, "ground_state": {"method": "r²SCAN", "program": "dft", "energy_above_hull_meV_per_atom": 46, "magnetic_order": "none"}, "notes_on_the_results": {"notes": ["By Löwdin's projections, In1's p orbital along the axis of Vzz holds 0.56 electrons, and the two across it 0.78 each on average; In2's p orbital along the axis of Vzz holds 0.69 electrons, and the two across it 0.72 each on average. These counts move charge from anions to cations, so they compare only between sites with like neighbours, and to about 0.03 electron. In our tests such counts followed large changes of a gradient, but not always those of about 10%.", "At La and Ru, a coarser mesh of k-points may change the gradient by up to a quarter, or by 0.04 × 10²¹ V/m² where it is small.", "The remaining notes are on the crystal's structure and ground state.", "Another structure of this formula, one built by analogy with a form of Ce₂Ru₂In₃, in space group Pnma, lies 10 meV per atom below the crystal."]}, "run_times": {"this_property": ["r²SCAN single point with electric field gradients, 2 runs (7 atoms): 18 s (1,260 k-points) and 54 s (2,660 k-points) on 16 vCPUs (AMD EPYC).", "r²SCAN single point (7 atoms, 594 k-points): 20 s on 16 vCPUs (AMD EPYC).", "Together these used 25 vCPU-minutes."]}}